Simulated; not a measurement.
{"formula": "Li3Fe(CO3)(PO4)", "space_group": "P2_1/m", "property": "effective masses", "method": {"name": "r²SCAN+U without spin–orbit coupling or phonons, as the bare bands' conductivity masses, averaged over each edge's carriers at 300 K", "program": "The DFT code and BoltzTraP2 26.3.1"}, "notes": ["A carrier's mass is the harmonic mean over directions.", "The distance to the next band is the least at one k-point, among the states within 0.1 eV of the edge.", "The moments are held in their order, which a real crystal may have lost at 300 K. Another order, even of nearly the same energy, can halve or double a heavy mass.", "Values are capped at 50 mₑ. A heavier mass is only rough, and the interpolation's noise can make it far too light.", "These masses can depend strongly on the U, and with the same U two codes differed by a quarter in one of our tests. Real carriers in such a crystal may hop as small polarons, which are left out.", "The remaining notes are on the crystal's structure and ground state.", "In our tests on oxides, the gap in r²SCAN with a U missed measured ones by 0.5 eV on average, and was about as often too wide as too narrow.", "r²SCAN+U can choose the wrong magnetic order, or give one to a crystal that really has none."], "caution": "Some of these results are doubtful; see the notes after them.", "values": {"electron_mass_mₑ": "over 50", "electron_masses_by_direction_mₑ": {"at 4° from a": "over 50", "at 4° from the normal to the ab plane": "over 50", "along b": "over 50"}, "electron_density_of_states_mass_mₑ": 27, "effective_density_of_conduction_states_at_300_K_per_cm3": 3.5e+21, "distance_to_the_next_conduction_band_of_its_spin_eV": 0.0, "hole_mass_mₑ": 9.3, "hole_masses_by_direction_mₑ": {"along a": 3.1, "normal to the ab plane": "over 50", "along b": "over 50"}, "hole_density_of_states_mass_mₑ": 13, "effective_density_of_valence_states_at_300_K_per_cm3": 1.2e+21, "distance_to_the_next_valence_band_of_its_spin_eV": 0.01}, "structure": {"cell": {"a": 4.96, "b": 6.341, "c": 8.498, "beta": 97.09}, "sites": [["Li", "2e", 0.1964, 0.25, 0.1035], ["Li", "4f", 0.2715, 0.5146, 0.7277], ["Fe", "2e", 0.7872, 0.25, 0.6697], ["C", "2e", 0.6623, 0.25, 0.9629], ["P", "2e", 0.2677, 0.25, 0.4086], ["O", "2e", 0.1683, 0.25, 0.5707], ["O", "2e", 0.4795, 0.25, 0.8396], ["O", "2e", 0.5821, 0.25, 0.4285], ["O", "2e", 0.592, 0.25, 0.1036], ["O", "2e", 0.9115, 0.25, 0.9388], ["O", "4f", 0.1574, 0.0616, 0.3036]], "relaxed_in": "r²SCAN+U (U = 2.5 eV on Fe)", "starting_structure": "a calculated one from the Materials Project"}, "ground_state": {"method": "r²SCAN+U", "program": "dft", "energy_above_hull_meV_per_atom": 51, "magnetic_order": "antiferromagnetic"}, "notes_on_the_results": {"notes": ["Electrons: 50 mₑ at 4° from a, 360 at 4° from the normal to the ab plane and 6500 along b, with a harmonic mean of 130. Their density-of-states mass, with all bands and valleys, is 26.8 mₑ. Two bands of one spin meet at the edge, to within 5 meV.", "Holes: 3.10 mₑ along a, 2700 normal to the ab plane and over 100000 along b, with a harmonic mean of 9.28. Their density-of-states mass, with all bands and valleys, is 13.3 mₑ. At the edge's own wavevector, the next band of its spin lies 0.01 eV lower. Among the states within 0.1 eV of the edge, that vertical distance is no smaller.", "The magnetic cell is twice as large as the crystal's primitive cell. That folds the bands, so the next band can be the same one, brought from another wavevector."], "on_the_method": {"known_error": "We have no test on magnets or on bands as narrow as its electrons' and holes', whose masses depend strongly on the functional and the U, and whose real carriers often hop as small polarons."}}, "run_times": {"this_property": ["r²SCAN+U single point with band energies, 5 runs (52 atoms, 80 k-points, spin-polarised): from 60 s (bands at 2 k-points) to 7.2 min (bands at 320 k-points) on 16 vCPUs, summing to 19 min.", "BoltzTraP2, band interpolation and Boltzmann transport (52 atoms, 12 bands, 206 irreducible k-points): 3 s on 4 vCPUs (AMD EPYC).", "Together these used 5.1 vCPU-hours."]}}